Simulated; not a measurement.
{"formula": "KCuInCl5", "space_group": "C2/c", "property": "orbital make-up of the electronic states", "method": {"name": "r²SCAN+rVV10, with Löwdin's projections of the states", "program": "our DFT code", "known_error": "In our tests on 61 crystals, our DFT code and VASP agreed within 0.05 eV on a centre and 1 point on a share nine times in ten, but another choice of orbitals often changes a share by 10 to 60% of itself, and typically moves a centre by 0.1 eV, or by 0.3 for an early metal's d and 0.7 for a metal's p."}, "notes": ["Our DFT code projects the states on free atoms' orbitals, made orthogonal by Löwdin's method, and our own script averages over energy, so counts and shares are approximate.", "A shell's centre is the mean energy of the middle 80% of its filled states, over all its element's atoms, and its marks are the means around their 10% and 90% points. Its count includes its share of the bonds, so a formally empty shell has one too.", "Energies are from the valence-band top, and states are counted down to −12 eV, or −17 for K 3p, In 5s, In 5p and Cl 3p. A shell may have gaps between its marks, so its centre is a mean and needn't be a level. Weight in a distant band can pull a mark far out, and the centre too.", "The shares of the highest filled and the lowest empty state are means over any states that are degenerate with them. Those within 0.3 eV can differ, since a flatter band nearby can outweigh that state.", "The rest of the states lies in shells that aren't named, such as most elements' outer s, or in no orbital, as between the atoms. Most metals' empty p shells aren't projected on, so their neighbours' counts and shares take in part of that weight.", "These states are calculated without spin–orbit coupling, which would split In 5p.", "The remaining notes are on the crystal's structure and ground state.", "r²SCAN binds monovalent Cu in halides too weakly against divalent Cu and the metal, by 0.3 to 0.5 eV for each Cu atom in our tests against measurement. So it makes the real CuCl, CuBr and CuI unstable, and halides with less Cu too stable.", "r²SCAN+rVV10 puts Cu's and Ag's filled d levels too high, so such a compound's gap is typically 1 to 2 eV too narrow, and can close."], "values": {"filled_shells": {"K 3p": {"electrons_per_atom": 6.0, "centre_eV": -13.24, "lower_mark_eV": -13.3, "upper_mark_eV": -13.2}, "Cu 3d": {"electrons_per_atom": 9.8, "centre_eV": -0.5, "lower_mark_eV": -2.7, "upper_mark_eV": -0.1}, "In 5s": {"electrons_per_atom": 0.9, "centre_eV": -7.97, "lower_mark_eV": -16.4, "upper_mark_eV": -3.4}, "In 5p": {"electrons_per_atom": 1.4, "centre_eV": null, "lower_mark_eV": null, "upper_mark_eV": -4.0}, "Cl 3p": {"electrons_per_atom": 5.5, "centre_eV": -3.68, "lower_mark_eV": -5.5, "upper_mark_eV": -2.5}}, "shares_within_0.3_eV_of_the_valence_band_top_percent": {"Cu 3d": 81, "Cl 3p": 16, "the rest": 2}, "shares_within_0.3_eV_of_the_conduction_band_bottom_percent": {"In 5s": 43, "Cl 3p": 27, "Cu 3d": 4, "In 5p": 1, "the rest": 25}, "shares_of_the_highest_filled_state_percent": {"Cu 3d": 77, "Cl 3p": 21, "the rest": 2}, "shares_of_the_lowest_empty_state_percent": {"In 5s": 42, "Cl 3p": 24, "Cu 3d": 4, "the rest": 30}}, "structure": {"cell": {"a": 8.314, "b": 11.27, "c": 9.434, "beta": 111.74}, "sites": [["K", "4e", 0, 0.3567, 0.25], ["Cu", "4e", 0, 0.691, 0.25], ["In", "4a", 0, 0, 0], ["Cl", "4e", 0, 0.0839, 0.25], ["Cl", "8f", 0.1143, 0.2023, 0.6057], ["Cl", "8f", 0.1921, 0.4274, 0.9413]], "relaxed_in": "r²SCAN+rVV10", "starting_structure": "a calculated one from the Alexandria database"}, "ground_state": {"method": "r²SCAN+rVV10", "program": "our DFT code", "energy_above_hull_meV_per_atom": 24, "magnetic_order": "none"}, "notes_on_the_results": {"notes": ["Part of In 5p lies far down, among the s bands, which pull its lower mark down to −16.3 eV, and can pull its centre too, which comes out at −9.17 eV, so neither is given as a value.", "The highest energy at which K 3p holds most of the states is −13.18 eV, and the next band begins 5.70 eV above that."]}, "run_times": {"this_property": ["Our DFT code, r²SCAN+rVV10 single point with density of states (16 atoms, 48 k-points, 567-point k-mesh for the density of states): 72 s on 16 vCPUs (Intel Xeon)."]}}